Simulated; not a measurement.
{"formula": "LaZn3P3", "space_group": "P6_3/m", "property": "band gap under pressure", "method": {"name": "r²SCAN, from cells of slightly less and more volume with the shape and atoms relaxed, at 0 K", "program": "dft", "known_error": "In our tests of r²SCAN on nine mostly stiff crystals without moments, the gap's dE/d ln V was on average 1.0 eV from the measured one and its dE/dP 7 meV per GPa, though a soft crystal's error per GPa can be many times that."}, "caution": "The crystal's structure or ground state is in some doubt; see the notes after the results.", "structure": {"cell": {"a": 9.569, "c": 3.969}, "sites": [["La", "2c", "1/3", "2/3", 0.25], ["Zn", "6h", 0.3543, 0.0368, 0.25], ["P", "6h", 0.4152, 0.305, 0.25]], "relaxed_in": "r²SCAN", "starting_structure": "a calculated one from the Alexandria database"}, "values": {"gap_slope_with_pressure_meV_per_GPa": -22.6, "gap_slope_with_log_volume_eV": 1.27, "least_direct_gap_slope_with_log_volume_eV": 1.73, "hydrostatic_bulk_modulus_GPa": 56.1}, "ground_state": {"method": "r²SCAN", "program": "dft", "energy_above_hull_meV_per_atom": 33, "band_gap_eV": 0.78, "magnetic_order": "none"}, "notes_on_the_results": {"notes": ["With 2% less and more volume (steps of 0.02 in ln V), and the shape and atoms relaxed, the pressure changes by +1.19 and −1.05 GPa, which is a bulk modulus of 56.1 GPa. Each 1% of volume changes a by 0.48% and c by 0.04%.", "The r²SCAN gap changes by −24 meV when squeezed and by +27 meV when stretched, so dE/d ln V is 1.27 eV and dE/dP is −22.6 meV per GPa.", "The least direct gap changes by −35 meV when squeezed and by +34 meV when stretched, so its dE/d ln V is 1.73 eV and its dE/dP is −30.8 meV per GPa.", "The remaining notes are on the crystal's structure and ground state.", "The crystal lies 33 meV per atom above another structure of this formula, one built by analogy with a form of LaZn₃As₃, in space group Pnma.", "At its size, the gap in r²SCAN is typically 20 to 40% too narrow, by our tests, and can be under half the real one."]}, "run_times": {"this_property": ["r²SCAN relaxation in a fixed cell, 5 runs (14 atoms, 160 k-points): from 8 s (1 step) to 19 s (5 steps) on 16 vCPUs (AMD EPYC), summing to 69 s.", "r²SCAN single point with band energies, 2 runs (14 atoms, 128 k-points, bands at 31 k-points): 14 to 15 s each on 4 vCPUs (AMD EPYC).", "r²SCAN single point with band energies (14 atoms, 128 k-points, bands at 31 k-points): 7 s on 16 vCPUs (AMD EPYC).", "Together these used 22 vCPU-minutes."]}}